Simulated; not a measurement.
{"formula": "SrCeI4", "space_group": "C2/c", "property": "band gap", "method": {"name": "HSE06, without phonons or spin–orbit coupling", "program": "dft", "known_error": "We have no test on such magnets, and in our tests on 44 magnetic insulators of 3d metals HSE06 missed the measured gap by 0.7 eV on average."}, "notes": ["Whether the gap is direct is judged in the zone of the magnetic cell, which is twice as large as the crystal's primitive cell and folds its bands.", "Spin–orbit coupling, which is left out, may narrow this gap.", "In our tests on 207 iodides, it took 0.2 eV off the gap in the median, and up to 0.5.", "HSE06 with spin–orbit coupling isn't set up here for magnets.", "The remaining notes are on the crystal's structure and ground state.", "r²SCAN+U can choose the wrong magnetic order, or give one to a crystal that really has none."], "caution": "The crystal's structure or ground state is in some doubt; see the notes after the results.", "values": {"band_gap_eV": 0.87, "gap_type": "indirect", "least_direct_gap_eV": 0.92, "band_gap_with_spin_orbit_eV": null, "sizes_of_the_largest_moments_within_atomic_spheres_μB": {"Ce": 1.05}}, "structure": {"cell": {"a": 10.352, "b": 15.007, "c": 7.533, "beta": 124.67}, "sites": [["Sr", "4e", 0, 0.1356, 0.25], ["Ce", "4e", 0, 0.5012, 0.25], ["I", "8f", 0.1233, 0.3223, 0.5884], ["I", "8f", 0.1943, 0.0614, 0.7611]], "relaxed_in": "r²SCAN+U (U = 1 eV on Ce)", "starting_structure": "a measured one from the Crystallography Open Database"}, "ground_state": {"method": "r²SCAN+U", "program": "dft", "energy_above_hull_meV_per_atom": 0, "band_gap_eV": 0.0, "band_gap_with_spin_orbit_eV": 0.0, "magnetic_order": "antiferromagnetic", "kind_of_order_is_decided_in_this_method": false}, "notes_on_the_results": {"notes": ["The structure was relaxed as a metal's, since r²SCAN+U leaves it no gap.", "The remaining notes are on the crystal's structure and ground state.", "The magnetic order is undecided, since the lowest states are too close to rank with confidence.", "An order of the f orbitals shifts atoms by up to 0.01 Å, which is averaged out in the structure that is given.", "The crystal comes out as a metal with its U, which suits insulators: a U favours moments, and an order of charges or orbitals that would open a gap can be missed."]}, "run_times": {"this_property": ["HSE06 single point with band energies, with its SCF unconverged, 4 runs (24 atoms, 6 k-points, spin-polarised): from 3.3 min to 8.8 min (both of those: bands at 8 k-points) on 32 vCPUs (AMD EPYC), summing to 19 min.", "HSE06 single point with band energies, 2 runs (24 atoms, 6 k-points, spin-polarised): 3.1 h (bands at 7 k-points) and 3.1 h (bands at 8 k-points) on 32 vCPUs (AMD EPYC).", "PBEsol+U single point, with its SCF unconverged (24 atoms, 4 k-points, spin-polarised): 14 min on 4 vCPUs (AMD EPYC).", "PBEsol+U single point (24 atoms, 4 k-points, spin-polarised): 8.0 min on 16 vCPUs (AMD EPYC).", "PBEsol+U single point (24 atoms, 4 k-points, spin-polarised): 39 s on 4 vCPUs (AMD EPYC).", "PBEsol+U search for the lowest filling of the orbitals (24 atoms, 4 k-points, spin-polarised, light settings): 4.2 min on 4 vCPUs (AMD EPYC).", "Together these used 210 vCPU-hours."]}}